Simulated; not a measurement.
{"formula": "CaSiN2", "space_group": "Pbca", "property": "point defect", "of": {"defect": "Tb on Ca's site", "site": ["Ca", "8c", 0.1521, 0.2257, 0.1875]}, "method": {"name": "HSE06 supercell at one k-point, with the atoms held where r²SCAN left them after a search in PBEsol, and corrected for its size, with the 4f electrons of Tb held in the core, as many as Tb³⁺ has", "program": "VASP 6.6.1, with our DFT code for the band gap and the permittivities, and pydefect 0.10.1 for the correction", "known_error": "This sort of defect wasn't checked systematically, but donors' levels deeper than 0.1 eV were 0.3 eV from measured ones on average, and anion vacancies' 0.5 eV; any level at which the 4f shell of Tb gains or loses an electron is missing, and so is any charge that needs one."}, "notes": ["Charges from +1 to −1 were calculated, in a supercell of 128 atoms whose images lie 10.2 Å apart. There, at one mean-value k-point, away from Γ, VASP relaxed twelve defect structures with PBEsol, and then, with r²SCAN, the best at each charge that the defect held. A relaxation stops, often at its first step in the second functional, once it is predicted to gain under 4 meV more in the first or 8 meV in the second, and that gain is counted. One that runs out of steps may have up to 50 meV left. The size correction (after Kumagai and Oba) uses a static permittivity of 10.9 to 17.4 by axis. Of two sites it is on the one that is lowest at a charge of +1, by 0.23 eV in PBEsol. Its other charges were started only there, and on another site its levels may differ.", "The 4f electrons of Tb are held in the core, so any band edge, level or trapping that they would bring is left out.", "Only the nearest neighbours are listed, so longer bonds may be left out.", "The remaining notes are on the crystal's structure and ground state.", "A real form can lie above another if it is made at high pressure or temperature. DFT can also misrank two forms, as r²SCAN puts rutile above anatase, and hcp Co above bcc.", "The gap in r²SCAN is typically 20 to 30% too narrow, by our tests."], "caution": "Some of these results are doubtful; see the notes after them.", "structure": {"cell": {"a": 5.121, "b": 10.196, "c": 14.788}, "sites": [["Ca", "8c", 0.1521, 0.2257, 0.1875], ["Ca", "8c", 0.241, 0.509, 0.5651], ["Si", "8c", 0.1837, 0.23, 0.4373], ["Si", "8c", 0.2272, 0.5163, 0.812], ["N", "8c", 0.0949, 0.5232, 0.2156], ["N", "8c", 0.1486, 0.7231, 0.0354], ["N", "8c", 0.1953, 0.5732, 0.4091], ["N", "8c", 0.2234, 0.1799, 0.8382]], "relaxed_in": "r²SCAN", "starting_structure": "a measured one from the Crystallography Open Database"}, "values": {"host_band_gap_eV": 4.75, "stable_charges": null, "transition_levels": [{"charges": "+1/0", "above_valence_band_eV": null, "below_conduction_band_eV": null}, {"charges": "0/-1", "above_valence_band_eV": null, "below_conduction_band_eV": null}]}, "ground_state": {"method": "r²SCAN", "program": "our DFT code", "energy_above_hull_meV_per_atom": 14, "magnetic_order": "none"}, "notes_on_the_results": {"notes": ["VASP then ran HSE06 on four of the defect's structures and on the perfect cell, with the atoms held. Those are the states that were stable in r²SCAN or might become so, and the hybrid hasn't tested any other charge. The valence-band top is the perfect cell's highest level, moved by r²SCAN's step from its k-point to the true top, and the gap of 4.7 eV is HSE06's by our DFT code.", "As the Fermi level rises through the gap, the defect's charge seems to go from +1 to 0, then −1. (+1/0) isn't settled: at a charge of 0, the study in r²SCAN, with self-interaction taken out, traps its electron, and the hybrid binds it less than that study does, and by under 0.6 eV if at all, on a structure from that study. Whatever that state's energy, the charges +1 and −1 cross 4.37 eV above the valence-band top and 0.37 eV below the conduction-band bottom, so the donor level is at least that deep. (0/−1) isn't settled: at a charge of 0, the study in r²SCAN, with self-interaction taken out, traps its electron, and the hybrid binds it less than that study does, and by under 0.6 eV if at all, on a structure from that study. The charge of −1 may not be stable at all, since the state at a charge of 0 may lie lower.", "Counting from the valence-band top, the study from r²SCAN's energies, in the same gap, has (+1/0) at 3.86 eV. That study's energy at a charge of 0 isn't plain r²SCAN's, whose self-interaction tends to spread a carrier. The trapped electron's energy is taken from its orbital, as calculated in the same structure without that carrier.", "At a charge of +1, it has 6 N at 2.37 to 2.72 Å, where Ca had 6 N at 2.43 to 2.81 Å. At a charge of −1, it has 7 N at 2.49 to 2.86 Å and 1 Si at 2.77 Å, where Ca had 6 N at 2.43 to 2.81 Å.", "With self-interaction taken out, the study in r²SCAN traps an electron 0.88 eV from the conduction-band bottom, at a charge of 0. Methods can differ by half an eV or more on such a carrier, even on one structure.", "These further numbers aren't settled. A state at a charge of 0 isn't counted, since a carrier is bound less than in r²SCAN with its self-interaction taken out. If it is counted, then by HSE06's own states, at +1, 0 and −1, (+1/0) lies 0.57 eV below the conduction-band bottom, and (0/−1) lies 0.18 eV below the conduction-band bottom.", "No starting structure put a second electron into the first one's distortion, so a state with two may lie lower than any here, which would deepen its level or add one.", "HSE06 often makes so wide a gap too narrow, by a few tenths of an eV or, in the widest, by over 2 eV, so levels may lie further from one edge or both than is given, and one just inside the true gap may be missed.", "The remaining notes are on the crystal's structure and ground state.", "The crystal lies 14 meV per atom above another structure of this formula, one from our own calculations in space group P2_12_12_1."]}, "run_times": {"this_property": ["Our DFT code, r²SCAN single point (64 atoms, 16 k-points): 15 s on 16 vCPUs (AMD EPYC).", "Our DFT code, HSE06 single point with band energies (64 atoms, 8 k-points, bands at 1 k-point): 3.4 min on 32 vCPUs (AMD EPYC).", "Our DFT code, r²SCAN single point with band energies (64 atoms, 30 k-points, bands at 4 k-points): 25 s on 16 vCPUs (AMD EPYC).", "Our DFT code, r²SCAN DFPT Γ-point phonons, permittivity and Born charges with their ground state (64 atoms, 16 k-points, further k-points of its own for the field's response): 5.7 min on 16 vCPUs (AMD EPYC).", "pydefect, finite-size charge corrections, 19 runs: 3 to 9 s each on 4 vCPUs (AMD EPYC), summing to 80 s.", "Its runs, timed or not, include those on the perfect crystal, and the semilocal search for the defect's structures."]}}